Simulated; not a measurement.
{"material": "amorphous Si₂₅Se₇₅", "nominal_atomic_percent": {"Se": 75.0, "Si": 25.0}, "how_its_cells_were_made": "A learned potential (a NEP) cooled 6 melts of about 100 atoms (starting temperature 1200 K) at 0.7 K/ps, under 0.3 GPa, and another, PET-MAD, annealed them. VASP, in r²SCAN+rVV10 without spin, then relaxed each glass's atoms and volume at 0 K. The melts were cooled under a load, which was chosen to bring six trial glasses near their measured densities. So fast a quench leaves more disorder than a real glass has, and the composition may really crystallise or unmix.", "cell": "Number 2 of 6. One cell's values scatter about the glass's.", "atoms_in_the_cell": {"Se": 75, "Si": 25}, "structure": {"method": "A learned potential's quench, last relaxed in r²SCAN+rVV10 by our DFT code.", "cubic_cell_side_angstrom": 14.721, "positions_angstrom": {"Se": [[6.67, 0.5, 12.74], [9.97, 5.25, 4.15], [8.68, 14.5, 8.4], [6.27, 2.74, 12.31], [0.74, 3.07, 2.57], [6.14, 12.58, 0.53], [0.01, 13.06, 11.81], [0.02, 6.35, 12.17], [14.03, 0.65, 4.66], [11.36, 4.84, 8.06], [9.28, 1.54, 5.1], [8.95, 6.39, 12.91], [14.53, 14.44, 0.94], [12.26, 9.34, 10.94], [5.47, 5.72, 14.4], [2.62, 8.43, 13.5], [4.62, 14.08, 12.22], [5.12, 12.68, 5.67], [1.99, 13.31, 3.67], [8.3, 13.06, 3.54], [12.26, 14.54, 9.25], [10.3, 11.27, 5.76], [12.48, 11.11, 9.38], [13.35, 1.82, 8.64], [10.16, 0.57, 10.01], [11.69, 5.51, 0.75], [10.81, 12.32, 12.68], [7.76, 4.75, 9.56], [9.29, 14.54, 0.24], [4.36, 4.22, 7.56], [6.55, 1.17, 2.47], [3.18, 5.64, 4.35], [8.99, 10.69, 0.85], [7.95, 8.47, 5.61], [6.79, 2.69, 9.97], [2.48, 9.29, 4.93], [11.85, 1.91, 1.92], [3.79, 11.84, 8.72], [8.24, 2.95, 6.71], [10.12, 4.6, 10.0], [7.27, 10.97, 8.46], [3.66, 6.49, 10.56], [7.49, 12.9, 9.69], [1.37, 3.95, 9.71], [12.04, 8.91, 14.37], [6.36, 9.01, 13.73], [8.23, 7.44, 1.75], [3.49, 0.81, 0.87], [13.83, 10.95, 4.87], [11.36, 8.6, 3.12], [3.13, 1.84, 5.03], [9.13, 9.56, 9.01], [2.64, 4.24, 13.33], [8.35, 3.78, 0.91], [4.26, 12.52, 3.55], [11.66, 8.15, 6.59], [14.4, 11.32, 13.38], [1.83, 7.19, 7.68], [3.92, 8.23, 1.98], [2.53, 13.8, 8.77], [6.51, 4.8, 3.88], [12.01, 12.18, 1.65], [14.35, 3.08, 14.11], [0.4, 12.99, 8.1], [0.49, 9.83, 1.73], [3.17, 10.81, 10.73], [0.6, 3.86, 6.33], [6.05, 0.12, 6.12], [7.76, 6.56, 7.03], [14.44, 7.18, 4.5], [1.11, 9.8, 10.17], [11.91, 2.78, 7.07], [10.77, 3.05, 13.15], [2.62, 12.23, 0.09], [0.62, 6.24, 1.24]], "Si": [[7.52, 14.03, 1.62], [0.9, 2.29, 4.7], [4.57, 7.85, 14.54], [12.3, 10.6, 12.85], [11.14, 10.09, 1.41], [1.93, 5.28, 11.45], [8.15, 4.9, 5.47], [14.62, 11.73, 9.95], [7.33, 7.04, 14.39], [0.42, 9.29, 3.95], [1.96, 13.94, 1.47], [2.83, 5.42, 8.73], [12.24, 3.37, 0.18], [9.86, 4.81, 14.27], [9.7, 9.32, 6.82], [2.86, 3.94, 5.87], [1.84, 7.15, 5.41], [8.3, 5.32, 2.59], [0.65, 5.13, 13.98], [1.88, 8.17, 0.94], [10.26, 12.48, 0.17], [11.87, 9.8, 5.01], [13.99, 1.34, 2.45], [4.3, 13.73, 14.45], [7.51, 0.31, 4.36]]}}, "density": {"method": "The volume that VASP's r²SCAN+rVV10 gave after the learned potential's quench.", "known_error": "It was about 4% under the measured density in 32 chalcogenide glasses and films.", "g_per_cm3": 3.45}, "thermal_conductivity": {"method": "Calculated by the harmonic theory of Allen and Feldman, in r²SCAN+rVV10 without spin, by our plane-wave PAW DFT code. That relaxed the cell's atoms again at its volume, to 0.003 eV/Å, and found its force constants by perturbation theory, at 300 eV and Γ. They were interpolated to 4×4×4 wavevectors, with the long-ranged forces of the Born charges. A mode's diffusivity sums its couplings to the others by the heat flux, and we gave that sum's delta function a Gaussian's standard deviation of 0.44 meV, which is four spacings of the lower half of the modes. The modes have Bose–Einstein statistics, and the structure is frozen at every temperature. Anharmonicity, the long free paths of sound waves, any electrons' heat and a film's interfaces are left out.", "known_error": "It usually reads low, and it failed its check on changes. For about 35 chalcogenide glasses and films at room temperature, it gave a median of about 0.75 of the measured value, and 0.6 to 1.15 for eight in ten. Most bulk selenides read about 0.7, as did Ge₂Sb₂Te₅, the best-measured film, while one laboratory's films and two Te-rich glasses mostly read high. It followed the changes among bulk Ge–Ga–Se glasses, but among like tellurides it did worse than assuming none. Other temperatures are unchecked, and many such glasses soften or crystallise below 600 K.", "cautions": ["Some of these results are doubtful; see the notes after them."], "at_300_k_w_per_m_k": 0.13, "along_x_y_and_z_at_300_k_w_per_m_k": [0.164, 0.0873, 0.139], "by_temperature_w_per_m_k": {"100 K": 0.105, "150 K": 0.116, "200 K": 0.123, "250 K": 0.127, "300 K": 0.13, "400 K": 0.133, "500 K": 0.135, "600 K": 0.136}, "notes_on_the_results": {"cautions": ["In this cell, some interpolated modes away from Γ are imaginary, and are left out."]}}, "dielectric_response": {"method": "Perturbation theory in r²SCAN+rVV10 by our DFT code, on one shifted k-point, with the ions' part from the harmonic modes at Γ. One soft mode can dominate that part in a cell.", "known_error": "These weren't checked against measurements, and defect levels in a quenched cell's gap can inflate them. In 99 chalcogenide cells the electronic constant was a median 6% above that of a method in VASP, and the static one 9%.", "electronic_dielectric_constant": 4.76, "static_dielectric_constant": 5.76, "mean_born_charges_e": {"Se": -0.72, "Si": 2.17}}, "run_times": ["r²SCAN+rVV10 relaxation, perturbation theory with a field and Allen–Feldman sums in our DFT code (100 atoms): 1,067 s on 16 vCPUs (AMD EPYC)."]}